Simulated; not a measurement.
{"formula": "Ga2GeTe", "space_group": "I-42d", "property": "point defect", "of": {"defect": "F on Te's site"}, "method": {"name": "DD-RSH-CAM supercell at one k-point, with the atoms held where r²SCAN+rVV10 left them after a search in PBEsol, and corrected for its size", "program": "VASP 6.6.1, with our DFT code for the band gap and the permittivities, and pydefect 0.10.1 for the correction", "known_error": "Seventeen donors' levels were 0.19 eV from measured ones on average, but the six deeper than 0.1 eV were 0.4 off and the worst 1.7."}, "notes": ["Charges from +1 to −1 were calculated, in a supercell of 48 atoms whose images lie 11.1 Å apart. There, at one mean-value k-point, away from Γ, VASP relaxed nine defect structures with PBEsol, and then, with r²SCAN+rVV10, the best at each charge that the defect held. A relaxation stops, often at its first step in the second functional, once it is predicted to gain under 4 meV more in the first or 8 meV in the second, and that gain is counted. One that runs out of steps may have up to 50 meV left. The size correction (after Kumagai and Oba) uses a static permittivity of 15.7 to 16.3 by axis.", "Only the nearest neighbours are listed, so longer bonds may be left out.", "The remaining notes are on the crystal's structure and ground state.", "Without spin–orbit coupling, a narrow gap in r²SCAN+rVV10 of a compound of Sb, Te, Hg or Tl can be too wide as well as too narrow.", "With spin–orbit coupling a gap in r²SCAN+rVV10 is usually too narrow, so it needn't be nearer the real one than the gap without."], "structure": {"cell": {"a": 5.934, "c": 11.879}, "sites": [["Ga", "8d", 0.2056, 0.25, 0.125], ["Ge", "4a", 0, 0, 0], ["Te", "4b", 0, 0, 0.5]], "relaxed_in": "r²SCAN+rVV10", "starting_structure": "a calculated one from the Alexandria database"}, "values": {"host_band_gap_eV": 1.26, "stable_charges": [1, -1], "transition_levels": [{"charges": "+1/-1", "above_valence_band_eV": 0.61, "below_conduction_band_eV": 0.65}]}, "ground_state": {"method": "r²SCAN+rVV10", "program": "our DFT code", "energy_above_hull_meV_per_atom": 0, "magnetic_order": "none"}, "notes_on_the_results": {"notes": ["VASP then ran DD-RSH-CAM on three of the defect's structures and on the perfect cell, with the atoms held. Those are the states that were stable in r²SCAN or might become so, and the hybrid hasn't tested any other charge. The valence-band top is the perfect cell's highest level, moved by r²SCAN's step from its k-point to the true top, and the gap of 1.3 eV is DD-RSH-CAM's by our DFT code. These values leave out spin–orbit coupling, which narrows the ground state's gap by 0.17 eV. DD-RSH-CAM's share of exact exchange falls from 100% at short range to 7% at long range, which is the inverse of the crystal's electronic permittivity, and is half way between at 0.4 Å.", "As the Fermi level rises through the gap, the defect's charge goes from +1 to −1. (+1/−1) lies 0.61 eV above the valence-band top and 0.65 eV below the conduction-band bottom. It takes more than one electron at once (negative U), and there the charge 0 lies 0.28 eV higher.", "Counting from the valence-band top, the study from r²SCAN+rVV10's energies, in HSE06's gap of 1.1 eV, has (+1/−1) at 0.48 eV. That puts (+1/−1) 0.65 eV below HSE06's conduction-band bottom.", "At a charge of +1, it has 2 Ga at 2.05 Å, where Te had 4 Ga at 2.73 Å (of which 2 Ga are now 3.62 to 3.70 Å away), and lies 0.9 Å off the site. At a charge of −1, it has 2 Ga at 2.06 Å, where Te had 4 Ga at 2.73 Å (of which 2 Ga are now 3.14 Å away), and lies 1.2 Å off the site, and one Ga atom has moved 1.1 Å towards the defect's site."]}, "run_times": {"this_property": ["Our DFT code, r²SCAN DFPT permittivity and Born charges with their ground state (8 atoms, 200 k-points, further k-points of its own for the field's response): 8.3 min on 4 vCPUs (Intel Xeon Platinum 8259CL).", "Our DFT code, RPA@r²SCAN dielectric matrix at one q-point with its ground state (8 atoms, 4 k-points, 873 empty bands, 150 eV screening cutoff): 18 s on 16 vCPUs (AMD EPYC).", "Our DFT code, DD-RSH-CAM single point (8 atoms, 75 k-points): 37 s on 16 vCPUs (AMD EPYC).", "Our DFT code, DD-RSH-CAM's screened stand-in single point with band energies (8 atoms, 75 k-points, bands at 3 k-points): 78 s on 16 vCPUs (AMD EPYC).", "Our DFT code, r²SCAN single point, 2 runs (8 atoms): 12 s (75 k-points) and 16 s (200 k-points) on 4 vCPUs (Intel Xeon).", "Our DFT code, r²SCAN single point with band energies, 3 runs (8 atoms): from 6 s (5×5×5 k-mesh, bands at 4 k-points) to 23 s (147 k-points, bands at 3 k-points) on 4 vCPUs, summing to 51 s.", "Our DFT code, HSE06 single point with band energies (8 atoms, 75 k-points, bands at 3 k-points): 58 s on 16 vCPUs (AMD EPYC).", "Our DFT code, r²SCAN DFPT Γ-point phonons, permittivity and Born charges with their ground state (8 atoms, 200 k-points, further k-points of its own for the field's response): 3.3 min on 4 vCPUs (AMD EPYC 9R45).", "pydefect, finite-size charge corrections, 10 runs: 2 to 3 s each on 4 vCPUs, summing to 21 s.", "Its runs, timed or not, include those on the perfect crystal, and the semilocal search for the defect's structures."]}}